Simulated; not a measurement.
{"formula": "CuZn3", "space_group": "Cmcm", "property": "optical response and colour of a metal", "method": {"name": "r²SCAN", "program": "dft", "known_error": "In our tests on 21 metals, its reflectance near 633 nm missed the measured one by 4 percentage points in the median, but by 19 to 28 in copper, TiN and AuAl₂, and in an earlier test by 38 in VN."}, "notes": ["The spectrum is that of independent particles, without local fields or spin–orbit coupling. The free electrons' damping isn't calculated, but taken as 0.1 eV. The transitions between bands are smeared by 0.1 eV, and their lifetimes, which would smooth peaks and dips, are left out.", "A reflectance is a flat surface's at normal incidence, and the colour is that of its mirror reflection in daylight. They and ε are means over polarisations. The film is free-standing and has that mean ε, and the sunlight is AM1.5G. The sphere is far smaller than the wavelength, and a value for a range is a mean over photon energy. The dip is the lowest clear local minimum from 390 to 750 nm, and its place is only rough.", "r²SCAN puts the filled d bands of Cu too high, so any transitions from them begin too low, in a true metal by some tenths of an eV.", "The lowest plasmon is taken as the first energy at which ε₁ rises through zero with an ε₂ under 2, or under 5 if that zero is sharp. The strongest peak of energy loss can lie far higher. Over 8 eV ε₁ often grazes zero, so the plasmon can be many eV wide, and another zero could have counted. Its energy hasn't been tested against measurement."], "caution": "The crystal's structure or ground state is in some doubt; see the notes after the results.", "values": {"unscreened_plasma_energy_of_free_electrons_eV": 9.01, "least_unscreened_plasma_energy_over_polarisations_eV": 8.96, "polarisation_of_plasmon_and_onset": "none, as they are those of the mean ε", "lowest_plasmon_eV": 12.3, "interband_onset_eV": null, "reflectance_percent": {"450 nm": 69, "550 nm": 60, "633 nm": 44, "650 nm": 42}, "permittivity_at_633_nm": {"ε1": 4.8, "ε2": 15}, "dip_in_reflectance": {"wavelength_nm": 660, "reflectance_percent": 41}, "interband_ε2": {"0.5 eV": 26, "0.75 eV": 19, "1 eV": 5.7, "1.25 eV": 4.8, "1.5 eV": 5.9, "2 eV": 17, "3 eV": 18, "5 eV": 4.3}, "colour_CIELAB": {"L*": 81, "a*": -6, "b*": -9, "C*": 11}, "sunlight_absorbed_by_an_opaque_piece_percent": 25, "daylight_through_a_10_nm_film_percent": 16, "width_of_hyperbolic_range_eV": 0.0, "absorption_of_a_small_sphere_in_water_um2_per_um3": {"400 to 700 nm": 11, "700 to 1350 nm": 4.0}, "mean_interband_ε2_from_800_to_2500_nm": 11}, "structure": {"cell": {"a": 5.347, "b": 9.286, "c": 4.241}, "sites": [["Cu", "4c", 0, 0.0836, 0.25], ["Zn", "4c", 0, 0.584, 0.25], ["Zn", "8g", 0.2441, 0.8364, 0.25]], "relaxed_in": "r²SCAN", "starting_structure": "a calculated one from the Open Quantum Materials Database"}, "ground_state": {"method": "r²SCAN", "program": "dft", "energy_above_hull_meV_per_atom": 18, "magnetic_order": "none"}, "notes_on_the_results": {"notes": ["The mean ε₁ first rises through zero at 1.87 eV, but with an ε₂ of 11 that is too damped to count as a plasmon. The lowest zero that is sharp, or has little loss, is the plasmon at 12.30 eV.", "Up to 8 eV, the mean ε₂ of the transitions between bands has a local peak of 30 at 2.4 eV. It is already over 1 at 0.3 eV, the lowest energy that is looked at, so no onset is given. A clear window, in which it stays under 1 just above the plasmon, is looked for only where the plasmon lies under 5 eV.", "At 633 nm, by axis, ε is 6.1 + 10i along a, 7.8 + 14i along b and 0.40 + 21i along c. Depending on the polarisation, it reflects 37% along a, 43% along b and 54% along c, a contrast of 17 points.", "Between 0.5 and 5 eV, a small sphere of it in water absorbs with its most prominent peak at 1.80 eV, where its cross-section for each volume is 25 μm² per μm³ and ε is −4.7 + 5.3i for the polarisation that absorbs most. By 5 eV that cross-section has risen further, to 93. The sphere's plasmon needs ε₁ near −3.5 and a small ε₂.", "From 2.13 eV to 2.33 eV, ε₁ is negative for one polarisation and positive for another, and that is the widest of several such stretches. But to count as hyperbolic it has to be larger in size than ε₂ in both, and no such range is 0.05 eV wide. Within that stretch it comes nearest at 2.25 eV, where ε is 3.8 + 30i along a, 1.4 + 31i along b and −3.8 + 30i along c.", "The remaining notes are on the crystal's structure and ground state.", "Another structure of this formula, one from the Materials Project in space group P6_3/mmc, lies 18 meV per atom below the crystal."]}, "run_times": {"this_property": ["r²SCAN single point with independent-particle optics (8 atoms, 576 k-points, 288-point k-mesh for the optics, 90 bands, k·p interpolation between the k-points): 2.1 min on 4 vCPUs (Intel Xeon)."]}}